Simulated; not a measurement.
{"formula": "Na2Ti2Sb2O", "space_group": "I4/mmm", "property": "sound speeds, the Debye temperature, and rough estimates of the thermal conductivity", "method": {"name": "Christoffel's equation for sound, starting from the crystal as relaxed in LDA", "program": "dft", "run_in": "LDA", "by_quantity": ["Debye temperature, longitudinal speed of sound, transverse speed of sound: LDA, from the elastic constants"], "in_general": "The elastic constants, from strained cells in the ground state's own method, give the speeds and the Debye temperature. Cahill's model gives the conductivity of a glass, and Slack's formula a rough one for the crystal, with no scattering calculated and the anharmonicity guessed from Poisson's ratio. In our test on 51 measured crystals, with r²SCAN's elastic constants, Slack's was typically off by a factor of 2.6, either way. The ground state's own program gives the stresses. Our own scripts fit the elastic constants to them, and apply the published formulas."}, "values": {"longitudinal_sound_speed_of_a_polycrystal_in_km/s": 4.09, "shear_sound_speed_of_a_polycrystal_in_km/s": 1.67, "Debye_mean_of_the_sound_speeds_in_km/s": 1.73, "highest_sound_speed_in_any_direction_in_km/s": 5.35, "lowest_sound_speed_in_any_direction_in_km/s": 0.37, "acoustic_impedance_of_a_polycrystal_in_MRayl": 20.3, "Debye_temperature_from_the_elastic_constants_in_K": 193, "least_lattice_thermal_conductivity_at_300_K_by_Cahill's_model_in_W/(m_K)": 0.55, "lattice_thermal_conductivity_at_300_K_by_Slack's_formula_in_W/(m_K)": null}, "structure": {"cell": {"a": 4.043, "c": 16.388}, "sites": [["Na", "4e", 0, 0, 0.1841], ["Ti", "4c", 0, 0.5, 0], ["Sb", "4e", 0, 0, 0.3782], ["O", "2a", 0, 0, 0]], "relaxed_in": "LDA", "starting_structure": "a measured one from the Crystallography Open Database"}, "notes_on_the_results": {"notes": ["Sound, from the elastic constants by the DFT code's LDA: in a polycrystal 4.09 km/s lengthwise and 1.67 in shear, from a bulk modulus of 64.5 GPa, a shear modulus of 14.0 GPa and a density of 4.97 g/cm³. Its acoustic impedance is 20.3 MRayl.", "The three waves' speeds in km/s are 4.64, 2.68 and 2.33 along a; 3.68, 2.33 and 2.33 along c. Over all directions they range from 0.37 to 5.35.", "Debye temperature: 193 K, from a mean speed of 1.73 km/s, which is over the single crystal's directions and weights the slowest waves most.", "Cahill's model gives 0.55 W/(m K) at 300 K for the conductivity that its lattice would have as a glass, which is roughly the least that it could have.", "In LDA it is a metal, whose electrons carry and scatter heat, so Slack's estimate is left out."]}, "run_times": {"this_calculation": ["LDA relaxation in a fixed cell for the elastic constants, 4 runs (7 atoms, 17×17×17 k-mesh, 5 steps): 66 s to 3.5 min each on 16 vCPUs, summing to 8.7 min."]}}